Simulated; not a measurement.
{"title": "A matched pair for the selective deposition of Ru: Ru(tmm)(CO)₃, with SiMe₃(NMe₂) as the inhibitor, on oxidised Co and on SiO₂", "precursor": "Ru(tmm)(CO)₃ [tricarbonyl(trimethylenemethane)ruthenium]", "inhibitor": "SiMe₃(NMe₂) [(dimethylamino)trimethylsilane]", "co-reactant": "H₂ [hydrogen]", "series": ["Selective deposition: Ru(tmm)(CO)₃ [tricarbonyl(trimethylenemethane)ruthenium], after SiMe₃(NMe₂) [(dimethylamino)trimethylsilane], on two surfaces. The first is each member in turn, and the second is amorphous SiO₂ with 4.1 OH per nm²", "Selective deposition: Ru(tmm)(CO)₃ [tricarbonyl(trimethylenemethane)ruthenium], after each inhibitor, on two surfaces. The first is wurtzite CoO(0001) with 5.7 bridging OH per nm² (a model of cobalt's native oxide), and the second is amorphous SiO₂ with 4.1 OH per nm²"], "method": "Plane-wave PAW DFT, on periodic slabs. Learned potentials quenched any glass and proposed the poses and paths, and r²SCAN+rVV10 refined the lowest, so it gives the structures, bond lengths and charges. The other functionals' energies are single points on those structures, with hybrids only where the slab has a gap. A lower pose or path may exist, and only a few sorts of first reaction were searched. On a layer those were up to three sorts at what is left of the surface, and one attack on the inhibitor.", "known_errors": "Such calculations failed our test of whether they predict a measured selectivity. A kinetic rule, which we fixed beforehand, turned their energies into a call of growth on one surface, on the other, or with no selectivity. It was right for 22 of 50 published cases (44%), where always saying “no selectivity” is right for 25. Of the 25 selective cases it got 6 and had 3 backwards, and it called 9 of the other 25 selective. Where all the functionals agreed it was right for 19 of 38. On 24 further cases it got 11, as does that same guess. This tests the slabs, the energies and that rule together, and says nothing of any one energy's accuracy. The simpler comparisons of rates that are given here weren't tested themselves, and neither they nor the methods' agreement should be read as a forecast of whether or where a film grows. Each surface is one small, ideal patch, which is taken to stay as it is. A rate is that of the most reactive site that was found, however scarce, so a face with few such sites can seem as reactive as one with many. Steps, grain boundaries, dirt, later reactions, the precursor's decomposition in the gas and the growth of nuclei are left out, so a ratio of first steps' rates isn't a film's selectivity. This method's transition states missed our check against measurements: r²SCAN+rVV10 put 18 of 19, mostly of small molecules on silicon and metals, lower against the gas than experiments do, and was off by 0.38 eV on average (76% of their mean size, or 3.7 decades in a rate at 250 °C), and rev-vdW-DF2 by 0.30 eV (59%). A second check judged r²SCAN+rVV10's mean errors by pass marks that we fixed beforehand. Its measurements are mostly of small molecules, and its desorptions mostly of weakly bound ones, near 200 K. The 55 free-energy barriers to desorption from metals were 22% off, mostly too high, which passes, but is no better than guessing one value for all (rev-vdW-DF2 was 30% off, mostly too low, and misses). Without Au and Ag r²SCAN+rVV10's error is 32%, which would miss. The 31 on bare oxides and graphite were 18% off, which passes (rev-vdW-DF2 was 29% off, and misses). The 20 prefactors of desorption were 1.5 decades off, mostly too high, which only just passes, but is no better than guessing one value for all. The 16 free-energy barriers to a first reaction on metals were 26% off, mostly too low, which misses (rev-vdW-DF2 was 26% off, mostly too low, and misses). The 14 free-energy barriers to a layer's decomposition on metals were 51% off, mostly too high, which misses, and is no better than guessing one value for all (rev-vdW-DF2 was 50% off, and misses). The worst was four times too high, in a perfect layer that left its fragments no free site, and 3 more layers gave no value. The 10 chances that a precursor reacts at a collision were 4.2 decades off, too high in 8, which misses, and is no better than guessing one value for all (rev-vdW-DF2 was 4.0 decades off, too high in 8, and misses). About half of those references are our estimates from the dose that saturates a face, whereas the calculation is for its best site. The 12 chances that H₂ or CH₄ reacts at a collision with a metal were 1.6 decades off, too high in 12, which passes (rev-vdW-DF2 was 1.0 decades off, too high in 10, and passes). The 43 full layers' densities were 27% off, which misses. On metals the outcome was right for 42 of 43 molecules that react on heating, and 18 of 27 that leave whole, which misses. Another 5 of its slowest cases hadn't ended. No rate was checked for a precursor of Mo, Ru or Hf, on a native oxide, or for any precursor on a layer. On the cobalt oxide, rev-vdW-DF2 and optB88-vdW nearly close the slab's gap (to 0.1 and 0.2 eV, against 0.9 in r²SCAN+rVV10 and 2.6 in HSE06-D3(BJ)), so their values there deserve less trust. For two layers' loss by heat they put the products 0.4 to 1.1 eV (18 to 36%) below r²SCAN+rVV10's, where HSE06-D3(BJ) put them 0.3 eV above. The SiO₂ slab isn't in its lowest form. The values here count from the slab as it was prepared, unless they say otherwise.", "definitions": "Energies are electronic ones, in eV, with no zero-point term. A binding energy, a top and a reaction energy count from the surface and the molecule apart, and are negative where they lie lower. A reaction's top is its highest saddle, or what stands in for one, and its products may lie higher still. Its barrier is that top above the whole molecule's bound state, as it's given. No barrier was searched between that state and the gas or a path's start, so the desorption barrier is taken as the binding's size. A reaction's values are those of the site where its path was followed, and its product may lie lower at another. A table of the fastest reaction's rates takes each method's own fastest at each temperature. But on a layer each reaction's way in from the gas was followed too, and gives the top where it's the harder step. A layer's loss counts from the intact layer, with any co-reactant apart. It's that of one of the better-held molecules, so a weaker one may go sooner, and the last ones later. A method that has no value for it is given r²SCAN+rVV10's in the fates. Those and the uptakes are a freshly dosed layer's, before any co-reactant. A star marks what is bound to the surface, and ·H a molecule or ligand that has taken up a hydrogen.", "rates": {"about": "Rates are by transition-state theory, from each named method's energies on r²SCAN+rVV10's structures, with a value for each temperature. The spread is the range of the methods' logarithms. rev-vdW-DF2 and optB88-vdW are close kin, so their agreement shows little. Gases are ideal, with their translation, rigid rotation, symmetry number and spin. Calculated vibrations are r²SCAN+rVV10's harmonic ones, of the whole molecule and of the surface's light atoms that it engages. A small imaginary one counts as real, and any under 50 cm⁻¹ is raised to that. Vibrations from the clean face are r²SCAN+rVV10's harmonic ones for the same sort of state without the inhibitor, so they leave out any entropy that crowding takes. Estimated vibrations come from a rule of ours, which turns a gas's rigid motions into soft vibrations and is fitted to calculated ones, so their prefactors are only typical ones. On 919 calculated states, most of them outside that fit, it misses the free energy's thermal part by 12% on average (about 13-fold in a rate at 280 °C), and by far more with bulky ligands, so it's shifted to match a like calculated state where there is one. For a bulky precursor that is bonded or reacting on an insulator's layer, that shift instead comes from fits of ours to how tightly its structure is held, made on about 4,000 calculated states. With each face left out in turn, they miss those states' thermal part by 5% on average (about threefold in a rate at 250 °C). They're less sure in the most crowded states, and at a top that is no saddle. Every site is taken to cover 0.2 nm², to match the calculated one, to ignore its neighbours and to trap each molecule that strikes it while it's empty. Desorption follows from that by detailed balance. “At once” marks a constant over kT/h, about 10¹³ s⁻¹, where this theory fails and no spread is given. A reaction's rate is how fast an unreacted site is converted for good, if that were its only reaction. A product can fall back until its by-product leaves, or until a further step uses it up, which is assumed to take a second. Only the time that a site spends unreacted is counted, so a rate can exceed that step's. A reaction with no barrier, whose product lies below the bound molecule, is taken straight from the gas, with no wait as that molecule, so its rate is an upper limit. A layer's group that leaves as a molecule counts as lost only once it's in the gas. The rate includes the wait for a molecule, so it can't exceed the collisions, and methods that all reach that limit may still differ on the barrier. Tunnelling, other conformers and a weakly bound molecule's free gliding are left out, so the spread isn't the whole error. These are single steps on an ideal face, and not rates of growth.", "celsius": [150, 250, 350], "pressures_Pa": {"precursor": 10, "inhibitor": 100, "co-reactant": 100}}, "surfaces": {"oxidised Co": {"is": "wurtzite CoO(0001) with 5.7 bridging OH per nm² (a model of cobalt's native oxide)", "note": "A real native oxide is disordered, has the metal beneath it, and is closer to Co(OH)₂ and rock-salt CoO, whose Co has six bonds. Wurtzite stands in for those because a rock-salt slab had several orbital states within about 0.1 eV, between which repeated runs differed. No Hubbard U is applied to Co.", "slab's_band_edges_from_the_vacuum_eV": {"r²SCAN+rVV10": {"highest_filled": -4.19, "lowest_empty": -3.25}, "HSE06-D3(BJ)": {"highest_filled": -5.26, "lowest_empty": -2.65}}}, "SiO₂": {"is": "amorphous SiO₂ with 4.1 OH per nm²", "note": "This is one patch of 1.5 nm² of one glass, whose sites differ from each other and from other patches'. It has strained small rings, and hollows about 5 Å deep.", "its_form_here": "These are the values of another form of the surface, 0.02 eV below the prepared one in r²SCAN+rVV10, to which it relaxed once a molecule was taken off.", "slab's_band_edges_from_the_vacuum_eV": {"r²SCAN+rVV10": {"highest_filled": -7.92, "lowest_empty": -1.73}, "HSE06-D3(BJ)": {"highest_filled": -8.86, "lowest_empty": -1.55}}}}, "precursor_on_the_clean_surfaces": {"oxidised Co": {"cell": "1.40 nm², 120 atoms before the gas, 1×1 k-points and 540 eV", "whole_molecule": {"held_by": "no bond or hydrogen bond, going by distances", "shortest_distances_Å": {"its H to the face's Co": 2.53}, "bader_charge_of_the_bound_molecule_e": -0.04, "binding_energy_eV": {"r²SCAN+rVV10": -0.68, "rev-vdW-DF2": -0.44, "optB88-vdW": -0.66, "HSE06-D3(BJ)": -0.67, "spread": "0.24 eV (35%)"}, "vibrations": "calculated", "desorption": {"log10_prefactor_per_second_at_250_C": 17.1, "log10_rate_constant_per_second": {"r²SCAN+rVV10": [10.3, 11.6, 12.4], "rev-vdW-DF2": ["at once", "at once", "at once"], "optB88-vdW": [10.5, 11.7, 12.6], "HSE06-D3(BJ)": [10.3, 11.6, 12.5]}}}, "fastest_reaction_by_r²SCAN+rVV10_at_250_C": {"equation": "Ru(tmm)(CO)₃ → C₇H₅O₃Ru* + H*, by C–H scission, and then H₂O leaves to the gas, taking the face's OH with it", "sort": "scission of one of its C–H bonds", "lengths_at_its_top_Å": {"C–H, parting": 1.42, "H–O, forming": 1.23, "C–Co, forming": 2.12}, "desorption_barrier_of_the_by_product_eV": {"r²SCAN+rVV10": 1.34, "rev-vdW-DF2": 1.1, "optB88-vdW": 1.15, "HSE06-D3(BJ)": 1.38, "spread": "0.28 eV (21%)"}, "vibrations": "calculated and estimated", "log10_prefactor_per_second_at_250_C": 12.5}, "other_reactions": [{"equation": "O–H* + Ru(tmm)(CO)₃ → O–Ru(CO)₃(tmm·H)*"}, {"equation": "Ru(tmm)(CO)₃ → Ru(tmm)(CO)₂* + CO"}]}, "SiO₂": {"cell": "1.45 nm², 101 atoms before the gas, 1×1 k-points and 540 eV", "whole_molecule": {"held_by": "1 hydrogen bond between its O and the face's H", "shortest_distances_Å": {"its O to the face's H": 2.04}, "bader_charge_of_the_bound_molecule_e": 0.04, "binding_energy_eV": {"r²SCAN+rVV10": -0.86, "rev-vdW-DF2": -0.73, "optB88-vdW": -1.06, "HSE06-D3(BJ)": -0.93, "ωB97M-V": -0.89, "spread": "0.33 eV (38%)"}, "vibrations": "calculated", "desorption": {"log10_prefactor_per_second_at_250_C": 17.6, "log10_rate_constant_per_second": {"r²SCAN+rVV10": [8.8, 10.5, 11.6], "rev-vdW-DF2": [10.3, 11.7, 12.7], "optB88-vdW": [6.3, 8.5, 9.9], "HSE06-D3(BJ)": [9.8, 11.0], "ωB97M-V": [8.4, 10.2, 11.4]}}}, "fastest_reaction_by_r²SCAN+rVV10_at_250_C": {"equation": "O–H* + Ru(tmm)(CO)₃ → O–Ru(CO)₃(tmm·H)*", "doubts": ["Some of these results are doubtful; see the notes after them."], "sort": "addition of the face's O–H to its tmm ligand and its Ru", "lengths_at_its_top_Å": {"O–H, parting": 1.51, "H–C, forming": 1.3, "Ru–O, forming": 3.41}, "bader_charge_of_the_gas's_atoms_at_its_end_e": 0.73, "vibrations": "calculated", "log10_prefactor_per_second_at_250_C": 12.0, "notes_on_the_results": {"doubts": ["By r²SCAN+rVV10 at 250 °C its product mostly falls back, so its rate rests on the assumed further step, and would be higher if that is quicker.", "Its reaction energy is that of a lower form of the product, to which no way was calculated."]}}, "other_reactions": [{"equation": "Ru(tmm)(CO)₃ → Ru(tmm)(CO)₂* + CO", "doubts": ["Some of these results are doubtful; see the notes after them."], "notes_on_the_results": {"doubts": ["Its saddle is very loose, or another motion's."]}}]}}, "inhibitor_on_the_clean_surfaces": {"oxidised Co": {"cell": "1.40 nm², 120 atoms before the gas, 1×1 k-points and 540 eV", "whole_molecule": {"held_by": "1 hydrogen bond between its N and the face's H", "shortest_distances_Å": {"its N to the face's H": 1.92}, "bader_charge_of_the_bound_molecule_e": 0.02, "binding_energy_eV": {"r²SCAN+rVV10": -0.81, "rev-vdW-DF2": -0.68, "optB88-vdW": -0.88, "HSE06-D3(BJ)": -0.79, "spread": "0.20 eV (25%)"}, "vibrations": "calculated", "desorption": {"log10_prefactor_per_second_at_250_C": 17.6, "log10_rate_constant_per_second": {"r²SCAN+rVV10": [9.1, 10.8, 11.9], "rev-vdW-DF2": [10.7, 12.0, 12.9], "optB88-vdW": [8.3, 10.1, 11.3], "HSE06-D3(BJ)": [9.3, 10.9, 12.0], "spread": [2.4, 1.9, 1.6]}}}, "fastest_reaction_by_r²SCAN+rVV10_at_250_C": {"equation": "SiMe₃(NMe₂) → SiMe₃* + NMe₂* (one of its paths)", "sort": "scission of its Si–NMe₂ bond", "lengths_at_its_top_Å": {"Si–O, forming": 1.77, "N–Co, forming": 2.01}, "bader_charge_of_the_gas's_atoms_at_its_end_e": 0.27, "reaction_energy_eV": {"r²SCAN+rVV10": -1.3, "rev-vdW-DF2": -1.17, "optB88-vdW": -1.39, "HSE06-D3(BJ)": -1.21, "spread": "0.22 eV (17%)"}, "vibrations": "calculated", "log10_prefactor_per_second_at_250_C": 10.7}, "other_reactions": [{"equation": "SiMe₃(NMe₂) → SiMe₃* + NMe₂* (one of its paths)", "doubts": ["Some of these results are doubtful; see the notes after them."], "r²SCAN+rVV10": {"reaction_energy_eV": -1.03}, "notes_on_the_results": {"doubts": ["No barrier was found.", "At 250 °C its product mostly falls back.", "Its path starts from a shallow minimum 0.45 eV above the bound molecule in r²SCAN+rVV10, so a molecule that has settled needs at least that much."]}}, {"equation": "O–H* + SiMe₃(NMe₂) → O–SiMe₃* + HNMe₂", "doubts": ["Some of these results are doubtful; see the notes after them."], "r²SCAN+rVV10": {"reaction_energy_with_the_by_product_in_the_gas_eV": -0.82}, "notes_on_the_results": {"doubts": ["Another proposed path, which might be lower, came to nothing in DFT.", "Its saddle is very loose, or another motion's."]}}]}, "SiO₂": {"cell": "1.45 nm², 101 atoms before the gas, 1×1 k-points and 540 eV", "whole_molecule": {"held_by": "1 hydrogen bond between its N and the face's H", "shortest_distances_Å": {"its N to the face's H": 1.61}, "its_most_stretched_bond": "Si–N, by 3%", "bader_charge_of_the_bound_molecule_e": 0.12, "binding_energy_eV": {"r²SCAN+rVV10": -1.08, "rev-vdW-DF2": -1.06, "optB88-vdW": -1.3, "HSE06-D3(BJ)": -1.18, "ωB97M-V": -1.06, "spread": "0.24 eV (22%)"}, "vibrations": "calculated", "desorption": {"log10_prefactor_per_second_at_250_C": 18.4, "log10_rate_constant_per_second": {"r²SCAN+rVV10": [6.5, 8.8, 10.3], "rev-vdW-DF2": [6.8, 9.0, 10.5], "optB88-vdW": [4.0, 6.7, 8.6], "HSE06-D3(BJ)": [9.6], "ωB97M-V": [6.9, 9.1, 10.6]}}}, "fastest_reaction_by_r²SCAN+rVV10_at_250_C": {"equation": "O–H* + SiMe₃(NMe₂) → O–SiMe₃* + HNMe₂", "doubts": ["Some of these results are doubtful; see the notes after them."], "sort": "exchange of its NMe₂ with the face's O–H", "lengths_at_its_top_Å": {"O–H, parting": 2.16, "H–N, forming": 1.02, "Si–O, forming": 1.93}, "reaction_energy_with_the_by_product_in_the_gas_eV": {"r²SCAN+rVV10": -0.99, "rev-vdW-DF2": -0.92, "optB88-vdW": -1.02, "HSE06-D3(BJ)": -1.01, "ωB97M-V": -1.0, "spread": "0.10 eV (10%)"}, "desorption_barrier_of_the_by_product_eV": {"r²SCAN+rVV10": 0.51, "rev-vdW-DF2": 0.47, "optB88-vdW": 0.66, "HSE06-D3(BJ)": 0.54, "ωB97M-V": 0.54, "spread": "0.19 eV (37%)"}, "vibrations": "calculated", "log10_prefactor_per_second_at_250_C": 12.1, "notes_on_the_results": {"doubts": ["An approximate top stands in for its transition state, so its rate is rough.", "Its top is a saddle that a separate search of ours found, and wasn't converged again here."]}}}}, "inhibitor_layers": {"oxidised Co": {"form": "a layer of SiC₃H₉ from SiMe₃(NMe₂), held by Si–O bonds, in place of some of the face's H (SiMe₃(NMe₂) + H* → SiC₃H₉* + C₂H₇N)", "molecules_in_the_cell": 4, "molecules_per_nm2": 2.8, "height_Å": 3.5, "bonds_to_the_face": {"Si–O": {"for_each_molecule": 1.0, "mean_Å": 1.64}}, "share_of_the_face_hidden_from_above": 0.92, "widest_opening_from_above_Å": 0.7, "face's_protons_left_in_the_cell": {"O–H": 4}, "energy_of_adding_the_first_eV": {"r²SCAN+rVV10": -0.92, "rev-vdW-DF2": -0.76, "optB88-vdW": -0.9, "HSE06-D3(BJ)": -0.98, "spread": "0.22 eV (24%)"}, "loss_by_heat": {"equation": "C₃H₉OSi* + H* → C₃H₁₀OSi", "doubts": ["Some of these results are doubtful; see the notes after them."], "note": "In r²SCAN+rVV10 its top is crossed far faster than this, and the rate is set by the escape of what leaves.", "reaction_energy_with_the_by_product_adsorbed_eV": {"r²SCAN+rVV10": 1.34, "rev-vdW-DF2": 0.82, "optB88-vdW": 0.92, "HSE06-D3(BJ)": 1.53, "spread": "0.71 eV (53%)"}, "reaction_energy_with_the_by_product_in_the_gas_eV": {"r²SCAN+rVV10": 2.57, "rev-vdW-DF2": 1.68, "optB88-vdW": 2.08, "HSE06-D3(BJ)": 2.9, "spread": "1.22 eV (47%)"}, "vibrations": "calculated", "log10_rate_per_molecule_per_second": {"r²SCAN+rVV10": [-11.1, -5.5, -1.6], "rev-vdW-DF2": [-0.5, 3.1, 5.5], "optB88-vdW": [-5.3, -0.7, 2.3], "HSE06-D3(BJ)": [-15.0, -8.6, -4.3], "spread": [14.5, 11.7, 9.8]}, "notes_on_the_results": {"doubts": ["Its saddle is very loose, or another motion's."]}}, "loss_by_H₂": {"equation": "C₃H₉OSi* + H₂ → C₃H₁₀OSi + H*", "note": "In r²SCAN+rVV10 its top is crossed far faster than this, and the rate is set by the escape of what leaves.", "reaction_energy_with_the_by_product_adsorbed_eV": {"r²SCAN+rVV10": 0.6, "rev-vdW-DF2": 0.4, "optB88-vdW": 0.48, "HSE06-D3(BJ)": 0.61, "spread": "0.21 eV (35%)"}, "reaction_energy_with_the_by_product_in_the_gas_eV": {"r²SCAN+rVV10": 1.67, "rev-vdW-DF2": 1.26, "optB88-vdW": 1.59, "HSE06-D3(BJ)": 1.72, "spread": "0.46 eV (28%)"}, "vibrations": "calculated", "log10_rate_per_molecule_per_second": {"r²SCAN+rVV10": [-10.5, -6.7, -4.1], "rev-vdW-DF2": [-2.8, -1.0], "optB88-vdW": [-9.5, -5.9, -3.4], "HSE06-D3(BJ)": [-11.1, -7.1]}, "notes_on_the_results": {"doubts": ["This is of H₂'s binding. No bound state of the whole molecule was found."]}}, "notes_on_the_results": {"doubts": ["The direct exchange is slow. This form is taken to come instead from the faster scission of the Si–N bond, whose amide then takes a proton of the face's and leaves as the amine, by steps whose barriers weren't calculated."]}}, "SiO₂": {"form": "a layer of SiC₃H₉ from SiMe₃(NMe₂), held by Si–O bonds, in place of some of the face's H (SiMe₃(NMe₂) + H* → SiC₃H₉* + C₂H₇N)", "molecules_in_the_cell": 4, "molecules_per_nm2": 2.8, "height_Å": 3.1, "bonds_to_the_face": {"Si–O": {"for_each_molecule": 1.0, "mean_Å": 1.67}}, "share_of_the_face_hidden_from_above": 0.79, "widest_opening_from_above_Å": 3.2, "widest_opening_with_one_missing_Å": 5.1, "face's_protons_left_in_the_cell": {"O–H": 2}, "energy_of_adding_the_first_eV": {"r²SCAN+rVV10": -1.06, "rev-vdW-DF2": -0.97, "HSE06-D3(BJ)": -1.12, "ωB97M-V": -1.06}, "loss_by_heat": {"equation": "C₃H₉OSi* + H* → C₃H₁₀OSi", "doubts": ["Some of these results are doubtful; see the notes after them."], "reaction_energy_with_the_by_product_in_the_gas_eV": {"r²SCAN+rVV10": 2.16, "rev-vdW-DF2": 1.95, "optB88-vdW": 2.21, "HSE06-D3(BJ)": 2.31, "ωB97M-V": 2.17, "spread": "0.36 eV (17%)"}, "vibrations": "calculated and estimated", "log10_rate_per_molecule_per_second": {"r²SCAN+rVV10": [-5.6, -1.4, 1.1], "rev-vdW-DF2": [-3.7, -0.4, 1.9], "optB88-vdW": [-6.0, -1.5, 1.2], "HSE06-D3(BJ)": [-7.2, 0.2], "ωB97M-V": [-1.7, 0.8]}, "notes_on_the_results": {"doubts": ["Its top has no imaginary vibration among the atoms that were moved, so it's very flat, or needs more of the face to move.", "A path with a saddle 0.28 eV lower was passed over, for its poorer product or its other stages.", "The step C₃H₉OSi* + H* → C₃H₁₀OSi uses up a cell's 2 remaining acidic H, so by itself it can take at most 2 of its 4 molecules, and only thins the layer.", "The layer is crowded, in that its weakest molecule gains 0.4 eV less than a lone one in r²SCAN+rVV10. Any one molecule's loss can relieve that, so a fast loss may only thin the layer."]}}, "loss_by_H₂": {"equation": "C₃H₉Si* + H₂ → C₃H₁₀Si + H*", "doubts": ["Some of these results are doubtful; see the notes after them."], "reaction_energy_with_the_by_product_in_the_gas_eV": {"rev-vdW-DF2": 1.13, "optB88-vdW": 1.4, "HSE06-D3(BJ)": 1.21, "ωB97M-V": 1.29}, "vibrations": "calculated", "log10_rate_per_molecule_per_second": {"rev-vdW-DF2": [-24.9, -19.4, -15.7], "optB88-vdW": [-25.6, -20.0, -16.1], "HSE06-D3(BJ)": [-25.7, -16.2], "ωB97M-V": [-27.4, -21.4, -17.4]}, "notes_on_the_results": {"doubts": ["The layer is crowded, in that its weakest molecule gains 0.4 eV less than a lone one in r²SCAN+rVV10. Any one molecule's loss can relieve that, so a fast loss may only thin the layer."]}}}}, "precursor_on_a_full_layer": {"oxidised Co": {"cell": "1.40 nm², with 168 atoms in the slab and its layer, 1×1 k-points and a cutoff of 540 eV", "not_searched": ["No attack on the inhibitor was searched, since none of the usual sorts suits it and this precursor."], "whole_molecule": {"held_by": "no bond or hydrogen bond, going by distances", "shortest_distances_Å": {"its C to an inhibitor's H": 2.73}, "height_of_its_Ru_above_the_undisturbed_layer's_highest_heavy_atom_Å": 3.9, "bader_charge_of_the_bound_molecule_e": -0.01, "binding_energy_eV": {"r²SCAN+rVV10": -0.38, "rev-vdW-DF2": -0.33, "optB88-vdW": -0.5, "HSE06-D3(BJ)": -0.41, "spread": "0.17 eV (45%)"}, "vibrations": "estimated", "desorption": {"log10_rate_constant_per_second": {"r²SCAN+rVV10": ["at once", "at once", "at once"], "rev-vdW-DF2": ["at once", "at once", "at once"], "optB88-vdW": [12.9, "at once", "at once"], "HSE06-D3(BJ)": ["at once", "at once", "at once"]}}}, "fastest_reaction_by_r²SCAN+rVV10_at_250_C": {"equation": "Ru(tmm)(CO)₃ → C₇H₅O₃Ru* + H*, by C–H scission, and then H₂O leaves to the gas", "doubts": ["Some of these results are doubtful; see the notes after them."], "sort": "scission of one of its C–H bonds", "lengths_at_its_top_Å": {"C–H, parting": 1.42, "H–O, forming": 1.24, "C–Co, forming": 2.14}, "reaction_energy_with_the_by_product_in_the_gas_eV": {"r²SCAN+rVV10": 3.47, "rev-vdW-DF2": 3.52, "optB88-vdW": 3.43, "HSE06-D3(BJ)": 3.53, "spread": "0.10 eV (3%)"}, "desorption_barrier_of_the_by_product_eV": {"r²SCAN+rVV10": 1.15, "rev-vdW-DF2": 1.1, "optB88-vdW": 1.19, "HSE06-D3(BJ)": 1.16, "spread": "0.09 eV (8%)"}, "vibrations": "from the clean face and estimated", "log10_prefactor_per_second_at_250_C": 11.7, "notes_on_the_results": {"doubts": ["Its saddle wasn't followed down to the reactants and the products."]}}}, "SiO₂": {"note": "These take the layer as given, though r²SCAN+rVV10 doesn't show it to stay at 350 °C.", "cell": "1.45 nm², with 149 atoms in the slab and its layer, 1×1 k-points and a cutoff of 540 eV", "not_searched": ["No attack on the inhibitor was searched, since none of the usual sorts suits it and this precursor."], "whole_molecule": {"held_by": "no bond or hydrogen bond, going by distances", "shortest_distances_Å": {"its O to the face's Si": 3.42}, "height_of_its_Ru_above_the_undisturbed_layer's_highest_heavy_atom_Å": 1.5, "bader_charge_of_the_bound_molecule_e": -0.02, "binding_energy_eV": {"r²SCAN+rVV10": -0.53, "rev-vdW-DF2": -0.45, "optB88-vdW": -0.72, "HSE06-D3(BJ)": -0.57, "ωB97M-V": -0.59, "spread": "0.27 eV (51%)"}, "vibrations": "estimated", "desorption": {"log10_rate_constant_per_second": {"r²SCAN+rVV10": [12.6, "at once", "at once"], "rev-vdW-DF2": ["at once", "at once", "at once"], "optB88-vdW": [10.3, 11.7, 12.6], "HSE06-D3(BJ)": [12.1, "at once", "at once"], "ωB97M-V": [11.8, 12.9, "at once"]}}}, "other_reactions": [{"equation": "O–H* + Ru(tmm)(CO)₃ → O–Ru(CO)₃(tmm·H)*", "doubts": ["Some of these results are doubtful; see the notes after them."], "r²SCAN+rVV10": {"reaction_energy_eV": 1.49}, "notes_on_the_results": {"doubts": ["At 250 °C its product mostly falls back.", "Its saddle wasn't followed down to the reactants and the products."]}}]}}, "precursor_on_a_layer_with_one_molecule_missing": {"oxidised Co": {"cell": "1.40 nm², with 156 atoms in the slab and its layer, 1×1 k-points and a cutoff of 540 eV", "not_searched": ["No attack on the inhibitor was searched, since none of the usual sorts suits it and this precursor."], "whole_molecule": {"held_by": "hydrogen bonding of its O to the face's H", "shortest_distances_Å": {"its O to the face's H": 2.11}, "height_of_its_Ru_above_the_undisturbed_layer's_highest_heavy_atom_Å": 1.0, "bader_charge_of_the_bound_molecule_e": -0.04, "binding_energy_eV": {"r²SCAN+rVV10": -0.84, "rev-vdW-DF2": -0.64, "optB88-vdW": -0.96, "HSE06-D3(BJ)": -0.85, "spread": "0.32 eV (38%)"}, "vibrations": "estimated", "desorption": {"log10_prefactor_per_second_at_250_C": 17.6, "log10_rate_constant_per_second": {"r²SCAN+rVV10": [8.9, 10.6, 11.7], "rev-vdW-DF2": [11.3, 12.5, "at once"], "optB88-vdW": [7.5, 9.4, 10.7], "HSE06-D3(BJ)": [8.7, 10.4, 11.6], "spread": [3.8, 3.1, null]}}}, "fastest_reaction_by_r²SCAN+rVV10_at_250_C": {"equation": "Ru(tmm)(CO)₃ → C₇H₅O₃Ru* + H*, by C–H scission, and then H₂O leaves to the gas", "doubts": ["Some of these results are doubtful; see the notes after them."], "sort": "scission of one of its C–H bonds", "lengths_at_its_top_Å": {"C–H, parting": 1.43, "H–O, forming": 1.22, "C–Co, forming": 2.21}, "reaction_energy_with_the_by_product_in_the_gas_eV": {"r²SCAN+rVV10": 0.89, "rev-vdW-DF2": 0.68, "optB88-vdW": 0.5, "HSE06-D3(BJ)": 0.94, "spread": "0.44 eV (49%)"}, "desorption_barrier_of_the_by_product_eV": {"r²SCAN+rVV10": 0.95, "rev-vdW-DF2": 0.63, "optB88-vdW": 0.72, "HSE06-D3(BJ)": 0.87, "spread": "0.32 eV (34%)"}, "vibrations": "calculated and from the clean face and estimated", "log10_prefactor_per_second_at_250_C": 12.3, "notes_on_the_results": {"doubts": ["Other bonds changed too, or an inhibitor was pushed up, and the energies include that."]}}, "other_reactions": [{"equation": "Ru(tmm)(CO)₃ → Ru(tmm)(CO)₂* + CO", "doubts": ["Some of these results are doubtful; see the notes after them."], "r²SCAN+rVV10": {"reaction_energy_with_the_by_product_in_the_gas_eV": 0.5}, "notes_on_the_results": {"doubts": ["Other bonds changed too, or an inhibitor was pushed up, and the energies include that."]}}, {"equation": "O–H* + Ru(tmm)(CO)₃ → O–Ru(CO)₃(tmm·H)*", "notes_on_the_results": {"doubts": ["At 250 °C its product mostly falls back."]}}]}, "SiO₂": {"note": "These take the layer as given, though r²SCAN+rVV10 doesn't show it to stay at 350 °C.", "cell": "1.45 nm², with 137 atoms in the slab and its layer, 1×1 k-points and a cutoff of 540 eV", "not_searched": ["No attack on the inhibitor was searched, since none of the usual sorts suits it and this precursor."], "whole_molecule": {"held_by": "no bond or hydrogen bond, going by distances", "shortest_distances_Å": {"its H to the face's Si": 3.04}, "height_of_its_Ru_above_the_undisturbed_layer's_highest_heavy_atom_Å": 0.5, "bader_charge_of_the_bound_molecule_e": -0.01, "binding_energy_eV": {"r²SCAN+rVV10": -0.66, "rev-vdW-DF2": -0.52, "optB88-vdW": -0.85, "HSE06-D3(BJ)": -0.64, "ωB97M-V": -0.72, "spread": "0.33 eV (50%)"}, "vibrations": "estimated", "desorption": {"log10_prefactor_per_second_at_250_C": 17.6, "log10_rate_constant_per_second": {"r²SCAN+rVV10": [11.0, 12.3, "at once"], "rev-vdW-DF2": [12.6, "at once", "at once"], "optB88-vdW": [8.8, 10.5, 11.6], "HSE06-D3(BJ)": [12.4, "at once"], "ωB97M-V": [10.4, 11.8, 12.7]}}}, "fastest_reaction_by_r²SCAN+rVV10_at_250_C": {"equation": "O–H* + Ru(tmm)(CO)₃ → O–Ru(CO)₃(tmm·H)*", "doubts": ["Some of these results are doubtful; see the notes after them."], "sort": "addition of the face's O–H to its tmm ligand and its Ru", "lengths_at_its_top_Å": {"O–H, parting": 1.6, "H–C, forming": 1.22, "Ru–O, forming": 3.1}, "reaction_energy_eV": {"rev-vdW-DF2": 0.03, "optB88-vdW": -0.38, "HSE06-D3(BJ)": -0.05, "ωB97M-V": -0.35}, "vibrations": "estimated", "log10_prefactor_per_second_at_250_C": 12.5, "notes_on_the_results": {"doubts": ["By r²SCAN+rVV10 at 250 °C its product mostly falls back, so its rate rests on the assumed further step, and would be higher if that is quicker."]}}, "other_reactions": [{"equation": "Ru(tmm)(CO)₃ → Ru(tmm)(CO)₂* + CO", "r²SCAN+rVV10": {"reaction_energy_with_the_by_product_in_the_gas_eV": 1.1}}]}}, "comparison": {"about": "These are calculated steps on ideal slabs, and no forecast of whether or where a film grows, even where the methods agree. A rule that we built on such steps called 22 of 50 published cases of selective deposition rightly (44%), where always saying “no selectivity” gets 25. What follows comes from the same states as the rates above. The precursor's uptake is how often an empty site gains it for at least a second. Where the bound molecule stays that long, every collision is assumed to count, less any that a calculated saddle before that state turns back. Otherwise it's the collisions times the chance of its likeliest reaction that leaves its central atom there. It has a range where a product can fall back or carry that atom off, or where the whole molecule, if it ignored its neighbours, would fill most sites but leaves within a second, as the further step that uses that state up takes a second or no time. Where r²SCAN+rVV10 has a by-product leave within that second, its calculated exit is the further step, and gives no range. By our own criterion the inhibitor stays where a lone molecule takes the layer's form within 100 s at 100 Pa, and then can't return to the gas within a second. A form that loses an H to a metal, or an acidic one to a bare metallic nitride's N or a metal's adsorbed O (whose hop to the metal is assumed), stays instead unless it's over 0.2 eV uphill in free energy, with that H adsorbed or gone as H₂ at 0.1 Pa, and always where we lack the H's energy. The layer is then taken to be complete, unless heat removes one of its molecules, or takes one over the top of a scission on a metal (other than a β hydrogen's), within a second, which may only thin it, and the precursor then has no rate. Nor has it where a form that wouldn't last crosses such a top, or loses one of two fragments other than H, sooner than it returns to the gas. Otherwise, where no form stays the surface is taken to be clean, though a few molecules may still break there, and where only another form does, whose layer wasn't calculated, the precursor has no rate. A layer is full by our own cut-off on what a further molecule gains, and a missing molecule's site is as it was before the inhibitor came. Further bonds, cross-links and reactions of a molecule's leftover ligands are left out, and only a few sorts of loss were searched. A form that has given off a by-product is assumed not to return, though on a hydroxylated oxide it might, by taking a neighbouring OH's proton.", "the_inhibitor's_fate": {"oxidised Co": {"r²SCAN+rVV10": ["stays", "stays", "stays"], "rev-vdW-DF2": ["stays", "thins or decomposes", "thins or decomposes"], "optB88-vdW": ["stays", "stays", "thins or decomposes"], "HSE06-D3(BJ)": ["stays", "stays", "stays"]}, "SiO₂": {"r²SCAN+rVV10": ["stays", "stays", "is thinned by heat"], "rev-vdW-DF2": ["stays", "stays", "is thinned by heat"], "optB88-vdW": ["stays", "stays", "is thinned by heat"], "HSE06-D3(BJ)": ["stays", "stays", "is thinned by heat"], "ωB97M-V": ["stays", "stays", "is thinned by heat"]}}, "log10_of_the_precursor's_uptake_on_oxidised Co_over_that_on_SiO₂": {"without the inhibitor": {"r²SCAN+rVV10": ["-4.0 to -0.3", "-3.5 to 0.7", "-2.9 to 2.7"], "rev-vdW-DF2": ["-3.5 to -2.3", "-2.0 to -0.3", "-1.0 to 2.5"], "optB88-vdW": ["-6.5 to -3.0", "-4.4 to -0.6", "-3.0 to 1.7"], "HSE06-D3(BJ)": ["-7.6 to -2.9", "-5.3 to -0.7", "-3.7 to 1.7"], "spread": [4.1, 3.3, 2.7]}}, "at_250_C": {"the inhibitor": "By r²SCAN+rVV10, on oxidised Co the inhibitor stays, and on SiO₂ it stays. On oxidised Co the layer is taken to form by a scission of Si–N and then the amine's leaving, whose barriers weren't all calculated. On SiO₂ the inhibitor's own barrier is rough, as its top is no saddle. On SiO₂ heat removes a better-held molecule of the layer in very roughly 10^1 s (C₃H₉OSi* + H* → C₃H₁₀OSi, +2.2 eV), but that uses up the acidic H, and so only thins it. What that leaves can differ from the calculated gap. On SiO₂ one more molecule would still lower the free energy, by about 0.5 eV. On SiO₂ our full layer is denser than most measured trimethylsilyl layers on silica, so a real one may block far less. By rev-vdW-DF2, on oxidised Co it thins or decomposes.", "without the inhibitor": "By r²SCAN+rVV10, on oxidised Co the precursor is taken up by reacting (Ru(tmm)(CO)₃ → C₇H₅O₃Ru* + H*, by C–H scission, and then H₂O leaves to the gas, taking the face's OH with it), at about 10^-7 s⁻¹, or at about 10^-3 s⁻¹ if the product of another path (O–H* + Ru(tmm)(CO)₃ → O–Ru(CO)₃(tmm·H)*), which can fall back, is used up at once. On oxidised Co part of that reaction's way has no calculated top, so the rate may be too high. On oxidised Co that reaction may have an easier way than the one that is given, so the rate may be too low. On SiO₂ the precursor is taken up by reacting (O–H* + Ru(tmm)(CO)₃ → O–Ru(CO)₃(tmm·H)*), at about 10^-4 s⁻¹. Its calculated uptake is left undecided between the two by all 4 methods."}}}